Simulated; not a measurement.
{"material": "amorphous Hf₀.₉Mg₀.₁O₁.₉ on SiGe₃", "family": "amorphous insulators on silicon, germanium and other cubic channels", "design": {"channel": "SiGe3", "host": "Hf", "guest": "Mg", "share": 0.1, "nitrogen": 0}, "what": "one cell of amorphous Hf₀.₉Mg₀.₁O₁.₉", "formula": "Hf32Mg4O68", "method": "Quenched from the melt with the learned potential PET-MAD, which also gave the vibrations, and relaxed with its cell in r²SCAN (our DFT code). The gap with vibrations is from one snapshot, so its difference from the gap at rest is noisy. A gap is at Γ. It passes over one filled level for every 20 anions, and up to as many empty ones that are spread over fewer than ten atoms. The optical permittivity is from r²SCAN in VASP.", "check_against_measurements": {"summary": "This method failed its check, against internal photoemission from one group on 12 channels and photoemission from seven groups on silicon. Between channels, a change in the insulator's conduction edge over the channel's valence edge was 0.68 eV off (root mean square), where 0.5 was allowed and predicting no change gives 0.70. A change of insulator was 0.69 eV off for electrons, against 0.64, and 0.87 for holes, against 0.92. Without silica, both were about twice as far off as predicting no change. Against internal photoemission, the conduction edges of insulators other than silica lay 0.5 eV too low on silicon, on average, and 0.5 eV too high on germanium. Barriers for holes were 0.7 eV too high on average, and Al₂O₃'s and HfO₂'s on silicon 0.9 to 2.3 eV too high. Nine of the alloy channels weren't compared, SiGe among them. The channel's gap, which the barrier for electrons subtracts, is unchecked, as are the density, the permittivity and the bonds.", "properties": {}}, "caveats": ["By our own rule, a cell is partly crystallised if its cations' strongest Bragg peak is over half a perfect crystal's. Glassy ones have 0.15 to 0.4 of it, and some lie between.", "The hybrid's gaps of these glasses can miss those of real films by about 2 eV either way. Silica's is 9.9 eV against a measured 8.9 (Afanas'ev and Stesmans, 2000)."], "quench_ps": 13.8, "partly_crystallised": false, "density_g_cm3": 8.692, "optical_permittivity_zz": 4.144, "gap_ev": {"r2scan": 4.442, "hse06": 5.526, "dielectric_dependent_pbe0": 6.198, "dielectric_dependent_pbe0_with_vibrations": 6.083}, "cations": {"Hf": {"anions_around": 6.438, "median_bond_angstrom": 2.1}, "Mg": {"anions_around": 5.25, "median_bond_angstrom": 2.039}}, "largest_force_left_ev_angstrom": 0.029, "structure_from_learned_potential": {"lattice_angstrom": [[10.999, 0.0, 0.0], [0.0, 10.999, 0.0], [0.0, 0.0, 10.999]], "sites_fractional": [["O", 0.0999, 0.6214, 0.4806], ["O", 0.7735, 0.255, 0.6771], ["O", 0.0093, 0.3817, 0.6142], ["O", 0.7463, 0.4532, 0.8075], ["O", 0.4331, 0.4384, 0.4296], ["O", 0.7448, 0.1359, 0.1723], ["Mg", 0.2652, 0.7657, 0.103], ["Mg", 0.3329, 0.7863, 0.6481], ["Hf", 0.4793, 0.5076, 0.2313], ["O", 0.6338, 0.5641, 0.3224], ["Hf", 0.2498, 0.2787, 0.0873], ["O", 0.9621, 0.3215, 0.8378], ["O", 0.4454, 0.9545, 0.5366], ["Hf", 0.8249, 0.4404, 0.6311], ["Hf", 0.143, 0.8572, 0.8374], ["O", 0.6916, 0.921, 0.7963], ["Hf", 0.9829, 0.7802, 0.1249], ["O", 0.3954, 0.1804, 0.4793], ["O", 0.188, 0.1772, 0.6287], ["O", 0.489, 0.8132, 0.7271], ["Hf", 0.302, 0.2947, 0.3771], ["Hf", 0.6247, 0.867, 0.6164], ["Hf", 0.3606, 0.091, 0.641], ["O", 0.1902, 0.2248, 0.8744], ["O", 0.0522, 0.0194, 0.8655], ["O", 0.9638, 0.0951, 0.4429], ["Hf", 0.2914, 0.589, 0.4502], ["O", 0.0233, 0.9203, 0.2433], ["O", 0.4918, 0.5195, 0.8073], ["O", 0.1174, 0.8182, 0.0098], ["Hf", 0.6761, 0.2926, 0.1269], ["O", 0.1038, 0.1261, 0.1095], ["O", 0.9737, 0.8069, 0.7842], ["O", 0.6438, 0.4521, 0.5734], ["Mg", 0.1483, 0.5282, 0.1422], ["O", 0.725, 0.8661, 0.2804], ["Hf", 0.9449, 0.5071, 0.8915], ["O", 0.6122, 0.2545, 0.9455], ["O", 0.2534, 0.7149, 0.7966], ["Hf", 0.9481, 0.71, 0.5951], ["O", 0.379, 0.1526, 0.0289], ["O", 0.0096, 0.5949, 0.0463], ["O", 0.5704, 0.7308, 0.9573], ["Hf", 0.8085, 0.1502, 0.5281], ["Hf", 0.3979, 0.0099, 0.1413], ["Hf", 0.0256, 0.4357, 0.4324], ["Hf", 0.7742, 0.2727, 0.8558], ["O", 0.3949, 0.6558, 0.3043], ["O", 0.908, 0.0424, 0.6675], ["O", 0.5692, 0.9801, 0.0505], ["Hf", 0.6315, 0.5697, 0.9278], ["O", 0.3569, 0.8916, 0.9949], ["Hf", 0.4271, 0.8423, 0.3765], ["Hf", 0.0766, 0.0292, 0.586], ["O", 0.3892, 0.6122, 0.5939], ["O", 0.8465, 0.3363, 0.466], ["O", 0.5457, 0.3303, 0.253], ["O", 0.8641, 0.5605, 0.4893], ["O", 0.9212, 0.5769, 0.7247], ["O", 0.5046, 0.9918, 0.29], ["O", 0.1284, 0.7041, 0.2315], ["O", 0.8492, 0.1199, 0.9226], ["Hf", 0.4661, 0.4479, 0.6378], ["Hf", 0.142, 0.3366, 0.7313], ["O", 0.8022, 0.5982, 0.9819], ["O", 0.7712, 0.7613, 0.5891], ["O", 0.0111, 0.4818, 0.2593], ["O", 0.0931, 0.356, 0.0561], ["O", 0.1722, 0.9946, 0.4237], ["Hf", 0.0322, 0.181, 0.955], ["Mg", 0.5442, 0.0868, 0.4332], ["O", 0.2397, 0.9535, 0.6952], ["O", 0.582, 0.7758, 0.4528], ["O", 0.2789, 0.7788, 0.4691], ["O", 0.6807, 0.0201, 0.5437], ["O", 0.8438, 0.6764, 0.2161], ["O", 0.3076, 0.8802, 0.2342], ["Hf", 0.3, 0.5488, 0.871], ["O", 0.8564, 0.8909, 0.0277], ["O", 0.2925, 0.5999, 0.0447], ["Hf", 0.1042, 0.8123, 0.3834], ["O", 0.1251, 0.4943, 0.8467], ["Hf", 0.5107, 0.889, 0.8914], ["O", 0.287, 0.1548, 0.2437], ["O", 0.0696, 0.847, 0.5766], ["O", 0.4544, 0.2657, 0.6974], ["O", 0.7776, 0.3847, 0.2466], ["O", 0.2925, 0.4294, 0.7112], ["Hf", 0.8682, 0.9537, 0.8328], ["Hf", 0.7514, 0.7172, 0.3814], ["Hf", 0.4436, 0.236, 0.8795], ["Hf", 0.6708, 0.3874, 0.3989], ["O", 0.1102, 0.2678, 0.3553], ["Hf", 0.7263, 0.9639, 0.1371], ["O", 0.6628, 0.2111, 0.4269], ["O", 0.9259, 0.7771, 0.4161], ["O", 0.3537, 0.3755, 0.9608], ["O", 0.2092, 0.4238, 0.4727], ["O", 0.4478, 0.0604, 0.8041], ["Hf", 0.8684, 0.5132, 0.1523], ["O", 0.5821, 0.4844, 0.0781], ["Hf", 0.093, 0.0951, 0.2934], ["O", 0.8217, 0.3643, 0.0215], ["O", 0.3036, 0.4088, 0.2179]]}, "structure_after_r2scan": {"lattice_angstrom": [[10.668, 0.295, -0.008], [0.295, 11.161, 0.05], [-0.008, 0.05, 11.075]], "sites_fractional": [["O", 0.1069, 0.6169, 0.4823], ["O", 0.7935, 0.2601, 0.675], ["O", 0.0213, 0.3866, 0.6121], ["O", 0.7264, 0.4575, 0.7978], ["O", 0.4433, 0.4261, 0.4548], ["O", 0.742, 0.1281, 0.1854], ["Mg", 0.259, 0.7741, 0.1115], ["Mg", 0.3161, 0.7662, 0.6629], ["Hf", 0.4652, 0.5147, 0.2012], ["O", 0.6253, 0.5612, 0.3078], ["Hf", 0.2273, 0.2821, 0.0853], ["O", 0.9639, 0.3449, 0.8292], ["O", 0.4471, 0.9516, 0.5119], ["Hf", 0.8328, 0.4386, 0.6389], ["Hf", 0.1531, 0.8825, 0.8709], ["O", 0.6788, 0.9309, 0.7872], ["Hf", 0.9637, 0.7833, 0.1368], ["O", 0.3921, 0.1781, 0.489], ["O", 0.1716, 0.1599, 0.6378], ["O", 0.4789, 0.826, 0.7104], ["Hf", 0.3102, 0.2944, 0.3739], ["Hf", 0.6283, 0.871, 0.605], ["Hf", 0.3447, 0.0644, 0.6275], ["O", 0.1749, 0.2347, 0.8961], ["O", 0.0421, 0.039, 0.8792], ["O", 0.959, 0.0982, 0.4431], ["Hf", 0.2976, 0.5788, 0.4618], ["O", 0.0215, 0.9274, 0.2514], ["O", 0.4863, 0.5278, 0.8194], ["O", 0.1058, 0.8405, 0.0348], ["Hf", 0.6725, 0.2838, 0.1303], ["O", 0.0713, 0.166, 0.1207], ["O", 0.9922, 0.8235, 0.8005], ["O", 0.6499, 0.4635, 0.5699], ["Mg", 0.159, 0.5493, 0.1608], ["O", 0.7557, 0.838, 0.2486], ["Hf", 0.9921, 0.5242, 0.8888], ["O", 0.5862, 0.2499, 0.9703], ["O", 0.26, 0.7243, 0.8313], ["Hf", 0.9496, 0.7006, 0.5886], ["O", 0.3636, 0.1608, 0.0277], ["O", 0.0383, 0.6217, 0.0357], ["O", 0.5798, 0.7401, 0.9422], ["Hf", 0.8008, 0.1577, 0.528], ["Hf", 0.3946, 0.0143, 0.1311], ["Hf", 0.0266, 0.4282, 0.4315], ["Hf", 0.7255, 0.2809, 0.8444], ["O", 0.3927, 0.6478, 0.3125], ["O", 0.8958, 0.0374, 0.6649], ["O", 0.5593, 0.9856, 0.0307], ["Hf", 0.645, 0.5745, 0.9224], ["O", 0.3399, 0.9072, 0.9821], ["Hf", 0.43, 0.8322, 0.3727], ["Hf", 0.0645, 0.0166, 0.5892], ["O", 0.3649, 0.5879, 0.6251], ["O", 0.847, 0.3392, 0.4654], ["O", 0.5311, 0.3423, 0.2478], ["O", 0.8638, 0.5601, 0.4869], ["O", 0.9254, 0.5796, 0.7259], ["O", 0.5272, 0.9851, 0.2677], ["O", 0.1314, 0.7095, 0.237], ["O", 0.8239, 0.1289, 0.8988], ["Hf", 0.4832, 0.4346, 0.6494], ["Hf", 0.1461, 0.3208, 0.7324], ["O", 0.8236, 0.5599, 0.9782], ["O", 0.7773, 0.7642, 0.6125], ["O", 0.0295, 0.4777, 0.2611], ["O", 0.0588, 0.3925, 0.0422], ["O", 0.1757, 0.9913, 0.4298], ["Hf", 0.9911, 0.2038, 0.9571], ["Mg", 0.5451, 0.0844, 0.4197], ["O", 0.2287, 0.938, 0.6929], ["O", 0.6, 0.7744, 0.4386], ["O", 0.289, 0.7705, 0.4772], ["O", 0.6817, 0.0205, 0.5306], ["O", 0.853, 0.6395, 0.2011], ["O", 0.3154, 0.884, 0.2316], ["Hf", 0.3174, 0.5592, 0.8936], ["O", 0.8429, 0.8978, 0.0243], ["O", 0.3286, 0.6082, 0.0717], ["Hf", 0.1051, 0.814, 0.3849], ["O", 0.1649, 0.4926, 0.8155], ["Hf", 0.5092, 0.8934, 0.8756], ["O", 0.2843, 0.1525, 0.2404], ["O", 0.0587, 0.8402, 0.5681], ["O", 0.5601, 0.289, 0.7476], ["O", 0.78, 0.382, 0.2418], ["O", 0.3349, 0.3338, 0.7182], ["Hf", 0.8626, 0.9588, 0.8345], ["Hf", 0.7605, 0.6912, 0.356], ["Hf", 0.4221, 0.2445, 0.8711], ["Hf", 0.662, 0.3973, 0.3962], ["O", 0.1153, 0.2633, 0.3662], ["Hf", 0.7067, 0.9665, 0.1405], ["O", 0.6493, 0.2222, 0.4278], ["O", 0.9243, 0.7653, 0.4051], ["O", 0.3383, 0.3853, 0.9726], ["O", 0.2157, 0.4173, 0.474], ["O", 0.4289, 0.0772, 0.7856], ["Hf", 0.8943, 0.4727, 0.1364], ["O", 0.5878, 0.4901, 0.0652], ["Hf", 0.0885, 0.0961, 0.2993], ["O", 0.82, 0.3217, 0.0197], ["O", 0.2912, 0.4113, 0.2156]]}, "run_times": ["r²SCAN and HSE06 on the channel's crystal in our DFT code (8 atoms): 227 s on 16 vCPUs (AMD EPYC).", "melt, quench and vibrations of the glass with PET-MAD, 6 runs (104 atoms): 1,799 to 2,653 s each on 4 vCPUs (AMD EPYC).", "r²SCAN relaxation of the glass in our DFT code, 6 runs (104 atoms): 200 to 712 s each on 16 vCPUs (AMD EPYC).", "levels of the glass in our DFT code, once with HSE06 and twice with dielectric-dependent PBE0, 6 runs (104 atoms): 451 to 629 s each on 16 vCPUs (AMD EPYC).", "melt and quench of the insulator on the channel with PET-MAD, 10 runs (223 atoms): 911 to 1,420 s each on 16 vCPUs (AMD EPYC, Intel Xeon).", "r²SCAN relaxation of the stack in our DFT code, 10 runs (223 atoms): 281 to 754 s each on 16 vCPUs (Intel Xeon)."]}